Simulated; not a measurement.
{"formula": "K4Ce3PuSe8", "space_group": "R-3m", "property": "relaxed structure and formation energy", "method": {"name": "r²SCAN+rVV10", "program": "dft", "known_error": "On compounds of Pa to Cm in our tests, with or without rVV10, it missed over 50 measured formation enthalpies by 0.07 to 0.08 eV per atom and 147 volumes by 2.2% on average."}, "notes": ["A learned potential took the relaxation's first steps, and DFT finished it. No distortion of lower symmetry was looked for, except any that an order of spins or orbitals brings, so the crystal may be unstable against one.", "The values with spin–orbit coupling rest on a further run, with no atom moved and the spins started along c. All the others leave it out. With Pa to Cm we haven't tested the coupling's effect on the formation energy against measurement, and it can differ much between functionals and between programs.", "The hull is built from a list of measured and predicted phases of these elements, in the same method. Most of those were relaxed by a learned potential and then loosely by DFT, which in a few left the potential's cell as it was.", "In our tests the cohesive energies of Th to Cm missed by up to 1 eV per atom.", "The density takes Pu's mass number as 244.", "A label such as K1 counts that element's sites, in the structure's order.", "The formation energy is relative to bcc K, fcc Ce, distorted δ-Pu (not its usual form, antiferromagnetic in r²SCAN+rVV10, unlike the real metal) and trigonal Se.", "Our list of phases has no other structure of this formula, so none was compared.", "r²SCAN leaves the 4f electron of trivalent Ce at the Fermi level, which can make an insulator a metal. A partly filled 4f shell has several states in r²SCAN, and a calculation can end in one that is up to 0.1 eV per atom above the lowest.", "A partly filled 5f shell has several states in r²SCAN, and a calculation can end in one that is up to 0.1 eV per atom above the lowest, with another gap and another ranking of the magnetic orders.", "The moments on plutonium are the spins alone, without the orbital moment, which opposes the spin and is usually as large or larger. The real moments on plutonium, and their order, may be quite different, or they may vanish. With five 5f electrons plutonium's real moment is about 1 μB at most, and with six it is zero, so a larger spin here doesn't mean a larger real moment.", "Plutonium has no stable isotope, so this crystal is radioactive.", "r²SCAN+rVV10 can choose the wrong magnetic order, or give one to a crystal that really has none.", "The moment on Ce is the spin alone, without the orbital moment, which opposes the spin and is usually larger."], "caution": "Some of these results are doubtful; see the notes after them.", "structure": {"cell": {"a": 8.707, "c": 22.55}, "sites": [["K", "3a", 0, 0, 0], ["K", "9e", 0.5, 0, 0], ["Ce", "9d", 0.5, 0, 0.5], ["Pu", "3b", 0, 0, 0.5], ["Se", "6c", 0, 0, 0.2383], ["Se", "18h", 0.1651, 0.8349, 0.5707]], "relaxed_in": "r²SCAN+rVV10", "before_relaxation": {"source": "a calculated one from the Alexandria database", "space_group": "R-3m", "cell": {"a": 8.71, "c": 22.975}, "sites": [["K", "3a", 0, 0, 0], ["K", "9e", 0.5, 0, 0], ["Ce", "9d", 0.5, 0, 0.5], ["Pu", "3b", 0, 0, 0.5], ["Se", "6c", 0, 0, 0.2367], ["Se", "18h", 0.1666, 0.8334, 0.5692]]}}, "values": {"formation_energy_eV_per_atom": -1.979, "energy_above_hull_meV_per_atom": 1, "cohesive_energy_eV_per_atom": 4.61, "band_gap_eV": 0.4, "density_g_per_cm3": 4.89, "volume_Å3_per_atom": 30.84, "magnetic_order": "antiferromagnetic", "kind_of_order_is_decided_in_this_method": false, "net_moment_μB_per_formula_unit": 0.0, "formation_energy_with_spin_orbit_eV_per_atom": -1.972, "band_gap_with_spin_orbit_eV": 0.49, "dimensions_of_bonding": 3, "is_polar": false, "nearest_neighbours_Å": {"Pu–Se": 2.96, "Ce–Se": 2.99, "K–Se": 3.3}, "neighbours": {"K1": "6 Se at 3.33 Å [KSe₆ octahedron, angles 82 to 98°]", "K2": "6 Se (2 at 3.30 and 4 at 3.31 Å) [KSe₆ octahedron, angles 81 to 99°]", "Ce": "6 Se at 2.99 Å [CeSe₆ octahedron, angles 85 to 95°]", "Pu": "6 Se at 2.96 Å [PuSe₆ octahedron, angles 86 to 94°]", "Se1": "3 Ce at 2.99 Å and 3 K at 3.30 Å", "Se2": "1 Pu at 2.96 Å, 2 Ce at 2.99 Å and 3 K (2 at 3.31 and 1 at 3.33 Å)"}, "lowest_mixture_of_other_formulas": [{"formula": "KCeSe2", "space_group": "R-3m", "share_of_atoms": 0.75, "formation_energy_eV_per_atom": -2.028, "structure_is_by_analogy": true}, {"formula": "KPuSe2", "space_group": "R-3m", "share_of_atoms": 0.25, "formation_energy_eV_per_atom": -1.837, "structure_is_from": "Alexandria"}], "energy_above_that_mixture_meV_per_atom": 1}, "notes_on_the_results": {"notes": ["Its opposed spins lie so far apart that its lead over parallel ones probably comes from another filling of the orbitals, and not from their coupling, so the kind of order isn't decided.", "Through its 6 Se, Ce shares edges with 4 Ce and 2 Pu. Through its 6 Se, Pu shares edges with 6 Ce. That count leaves out K.", "Whether the band gap is direct is left open, since the calculated cell, of 32 atoms, is nearly 8 copies of a smaller one, whose bands it folds together. r²SCAN puts the filled 5f levels of plutonium too high and the empty ones too low, so the real gap may be much wider than r²SCAN's.", "Spin–orbit coupling changes the gap by at most a third, and on average narrows the direct gaps by under a third of the least one, so the bands are taken not to be inverted by it. Its band edges weren't searched for again with spin–orbit coupling, so its gap with that may be too wide."]}, "run_times": {"relaxation_and_ground_state": ["The learned potential PET-OMat, first guess at the structure, which DFT may not use (16 atoms): 8 s on 4 vCPUs (Intel Xeon).", "r²SCAN+rVV10 single point (16 atoms, 25 k-points, spin-polarised): 4.2 min on 4 vCPUs (Intel Xeon).", "r²SCAN+rVV10 single point, 9 runs (spin-polarised): from 22 s (16 atoms, 50 k-points, light settings) to 18 min (32 atoms, 48 k-points) on 16 vCPUs, summing to 29 min.", "r²SCAN+rVV10 relaxation (16 atoms, 50 k-points, spin-polarised, 6 steps): 1.9 min on 16 vCPUs (AMD EPYC).", "r²SCAN+rVV10 single point with band energies, 3 runs (32 atoms, spin-polarised): from 12 min (15 k-points, bands at 11 k-points) to 36 min (48 k-points, bands at 55 k-points) on 16 vCPUs (Intel Xeon), summing to 82 min.", "r²SCAN+rVV10+SOC single point with band energies (32 atoms, 15 k-points, bands at 11 k-points): 22 min on 16 vCPUs (AMD EPYC).", "Together these used 37 vCPU-hours."]}}